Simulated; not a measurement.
{"formula": "Tl2Mg(SeO4)2·6H2O", "space_group": "P2_1/c", "property": "lattice thermal conductivity", "of": {"temperature_K": 600}, "method": {"name": "the phonons' Boltzmann equation with three-phonon, four-phonon and isotope scattering, and wave-like tunnelling between branches, on forces from r²SCAN", "program": "The DFT code, phono3py 4.13 and FourPhonon 1.3, with our own scripts for the force constants", "known_error": "In our tests near 300 K, some in PBEsol, crystals that were too anharmonic for this method or had imaginary modes came out at 0.3 to 4 times the measured value."}, "notes": ["Wavevectors q are in the reciprocal axes of the conventional cell.", "The vibrations are calculated without spin–orbit coupling, which can shift them with such heavy atoms.", "The remaining notes are on the crystal's structure and ground state.", "The gap in r²SCAN is typically 20 to 30% too narrow, by our tests.", "With spin–orbit coupling a gap in r²SCAN is usually too narrow, so it needn't be nearer the real one than the gap without."], "caution": "Some of these results are doubtful; see the notes after them.", "structure": {"cell": {"a": 6.299, "b": 12.543, "c": 9.35, "beta": 105.1}, "sites": [["Tl", "4e", 0.3473, 0.1558, 0.6361], ["Mg", "2a", 0, 0, 0], ["H", "4e", 0.0037, 0.1864, 0.8584], ["H", "4e", 0.0674, 0.5973, 0.7622], ["H", "4e", 0.0975, 0.1227, 0.2452], ["H", "4e", 0.3192, 0.0849, 0.2125], ["H", "4e", 0.3387, 0.5569, 0.4011], ["H", "4e", 0.3313, 0.6399, 0.5243], ["Se", "4e", 0.2671, 0.6341, 0.0904], ["O", "4e", 0.0266, 0.1111, 0.838], ["O", "4e", 0.0324, 0.677, 0.1181], ["O", "4e", 0.1656, 0.1039, 0.1658], ["O", "4e", 0.2244, 0.5658, 0.9357], ["O", "4e", 0.2911, 0.5666, 0.4919], ["O", "4e", 0.3948, 0.5554, 0.228], ["O", "4e", 0.43, 0.7364, 0.0856]], "relaxed_in": "r²SCAN", "starting_structure": "a measured one from the Crystallography Open Database"}, "values": {"conductivity_W_per_m_K": null}, "ground_state": {"method": "r²SCAN", "program": "dft", "energy_above_hull_meV_per_atom": 0, "magnetic_order": "none"}, "notes_on_the_results": {"notes": ["The conductivity isn't settled, since at 600 K the calculated widths of its phonons are on average 56.5% of their frequencies, counting none as over 100%, and we trust this perturbation theory only up to 8%. Without four-phonon scattering, whose calculated rates are unsure once they are so high, the mean width would be 16.2%. The fitted force constants give no imaginary phonon.", "The solution itself came to 2.11 W/(m K), as a mean over directions. That and the figures below may be far off, and count as no values. In our tests, crystals that were too anharmonic mostly came out at 0.4 to 0.9 times their measured conductivities, but CuI at 4 times. The force constants were fitted to the forces in 70 randomly displaced supercells, with Born charges found by perturbation theory with r²SCAN.", "By direction, the solution came to 1.84 W/(m K) along a, 2.23 along b and 2.23 along c.", "The heat capacity is 2.68 MJ/(m³ K). In displacements as large as classical thermal motion's, the cubic forces are 27% of the harmonic ones. The strongest bonds set that figure, which says little of a loosely held atom. Over all the modes, most of which carry little heat, the phonons' widths are on average 56.5% of their frequencies, and would be 16.2% without four-phonon scattering. Four-phonon collisions make 51% of the scattering of those that carry the heat.", "Half of the heat is carried by phonons below 104 cm⁻¹, and nine tenths below 394, in a spectrum that reaches 3512 and whose widest gap runs from 1680 to 3337. Half is carried by free paths of over 0.13 nm, in modes that hold 3.2% of the heat capacity. Half is carried by phonons that are faster than 0.94 km/s, and half by those that live longer than 0.14 ps. These medians follow whichever modes still carry the heat, so more scattering can raise them.", "By frequency, in steps of 50 cm⁻¹ from zero, the shares of the heat are 43, 6, 10, 14, 5, 5, 4, 4 and 6%, with 3% above 450. By branch, counted from the lowest at each wavevector, the first 6 carry 16, 18, 1, 2, 2 and 0%, and the other 180 together 61%.", "These are the 8 modes with the largest shares of the heat on this mesh of 45 wavevectors, each with its number of equivalent wavevectors, its frequency, speed and lifetime, and their joint share: branch 2 at q = (0, 1/3, 0), ×2, 12 cm⁻¹, 1.3 km/s, 3.8 ps, 9.7%; branch 1 at q = (1/5, 0, −1/3), ×2, 17 cm⁻¹, 1.2 km/s, 2.0 ps, 5.6%; branch 2 at q = (1/5, 1/3, 0), ×4, 21 cm⁻¹, 1.3 km/s, 0.69 ps, 3.8%; branch 1 at q = (0, 1/3, 0), ×2, 8 cm⁻¹, 1.1 km/s, 1.5 ps, 3.1%; branch 1 at q = (1/5, 0, 0), ×2, 12 cm⁻¹, 1.1 km/s, 1.4 ps, 3.0%; branch 1 at q = (1/5, 1/3, 0), ×4, 19 cm⁻¹, 1.1 km/s, 0.72 ps, 2.7%; branch 5 at q = (0, 1/3, 0), ×2, 27 cm⁻¹, 1.2 km/s, 0.82 ps, 1.4%; branch 2 at q = (1/5, 0, −1/3), ×2, 19 cm⁻¹, 1.0 km/s, 0.55 ps, 1.2%. The modes nearest Γ also stand for the longer waves that the mesh misses, so their shares, and those of the lowest frequencies, depend on the mesh. The four-phonon rates are sampled at random, so the lifetime and share of a mode that is scattered mostly that way can be far off.", "It would be 2% higher without four-phonon scattering, the same with one isotope of each element, and the same by relaxation times, which treat every collision as resisting the flow. Tunnelling between modes gives 99% of it, or 2.1 W/(m K), which is left out of the shares of the heat above. In grains of 100 nm, whose walls scatter every phonon, it is 2.11 W/(m K), or 100% as much. That includes 2.1 W/(m K) of tunnelling, which was calculated again with the walls' scattering added to the modes' widths. Of the heat in those grains, tunnelling aside, half is carried below 107 cm⁻¹ and nine tenths below 395, and the lowest three branches carry 35%. With tunnelling, the conductivity within such a grain is 1.84 W/(m K) along a, 2.23 along b and 2.23 along c. Tunnelling isn't calculated again for the mean values without four-phonon scattering and with one isotope of each element, but is held at 2.1 W/(m K).", "By the fitted force constants, the lowest optical mode at Γ is 26 cm⁻¹, moving the atoms mostly along a, with 65% of its kinetic energy on Tl, 18% on O and 13% on Se; and the lowest mode of the waves that double the cell, at q = (0, 1/2, 0), is 14 cm⁻¹, moving the atoms mostly along a, with 56% of its kinetic energy on Tl, 24% on O and 17% on Se. Under 40 cm⁻¹ the fit can be off by tens of cm⁻¹, and can hide a weak instability. A mode can be low because its atoms are heavy, so these shares needn't show which atom is held most loosely.", "At 600 K its phonons are strongly damped. Heat then also shifts their frequencies, which is left out, and can change the value by a third or more. The widths and the four-phonon share may be too high, and the conductivity too low, since the crystal has stiff bonds, with phonons up to 3512 cm⁻¹, and where such bonds swing, as in a molecular ion, this method can overstate four-phonon scattering. Hydrogen's zero-point motion is large, and its effect on the force constants is left out. In our test, r²SCAN gave LiH 1.5 times its measured conductivity, and NaH 3 times a pressed pellet's.", "A separate calculation of its harmonic spectrum, by frozen waves, found no imaginary mode at its own wavevectors.", "The remaining notes are on the crystal's structure and ground state.", "The ground state's band edges weren't searched for again with spin–orbit coupling, so its gap with that may be too wide."]}, "run_times": {"this_property": ["Drawing of randomly displaced supercells: 10 s on 4 vCPUs (AMD EPYC).", "r²SCAN single point, 74 runs: from 5 s (186 atoms, 1 k-point) to 1.8 min (310 atoms, 2 k-points) on 16 vCPUs, summing to 26 min.", "r²SCAN DFPT permittivity and Born charges with their ground state (62 atoms, 12 k-points, further k-points of its own for the field's response): 60 s on 16 vCPUs (Intel Xeon).", "phono3py and FourPhonon, phonon Boltzmann transport with three-phonon scattering and randomly sampled four-phonon processes, after a fit of force constants to given forces (62 atoms, 45 three-phonon q-points): 26 min on 32 vCPUs (Intel Xeon).", "Together these used 21 vCPU-hours."]}}